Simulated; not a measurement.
{"defect": "interstitial Ga", "place": "6.7 Å into the amorphous InGaZn₄O₇ from interface 2, amorphous InGaZn₄O₇ over amorphous Al₂O₃", "stack": "amorphous Al₂O₃ on amorphous InGaZn₄O₇", "series": ["interstitial Ga in a stack of amorphous Al₂O₃ on amorphous InGaZn₄O₇, by its depth at interface 1, amorphous InGaZn₄O₇ under amorphous Al₂O₃"], "model": "The clean cell has 273 atoms and is 11.0 × 11.0 Å in the plane. It repeats 14 Å of amorphous InGaZn₄O₇ and 11 Å of amorphous Al₂O₃, with no vacuum. The periodic stack has 14 Å of amorphous InGaZn₄O₇ and 11 Å of amorphous Al₂O₃, with two abrupt interfaces and no hydrogen. Both glasses were melted and quenched together, with walls to keep their cations from mixing, on the learned potential NEP89, and then annealed on the learned potential PET-MAD, while a restraint kept the layers from polarising along the normal. This one was chosen from 10 that r²SCAN relaxed, by their energies, gaps, built-in fields and odd coordinations. r²SCAN aged it by keeping whichever of 490 local disturbances lowered it, and relaxed its atoms and its period at a fixed area. The disorder of so small a cell leaves a built-in field of about 0.6 V/nm in the amorphous Al₂O₃, in r²SCAN. It is one model of many possible local structures.", "method": "Plane-wave PAW DFT in our DFT code, with waves that fade out about a cutoff of 510 eV and end at 561, the one k-point (¼, ¼, ¼) and 0.01 eV of Gaussian smearing. The meta-GGA r²SCAN and the screened hybrid HSE06 each relaxed all the atoms, at a fixed lattice. The learned potential PET-MAD, which knows no charge, relaxed 122 starts near this site and proposed 32 forms. Rough neutral single points, and then the relaxed states' orbitals, suggested which charges could be stable with the Fermi level between about -0.2 and 2.7 eV on HSE06's scale below. No charge past ±4 was tried, nor past ±2 in a cell that differs from the clean one only by an O atom or an added H. r²SCAN relaxed the likeliest forms, and some that were built by rule, with the charge +3, +2, +1 or 0. In each charge that it held, it also relaxed any new form among the lowest two that another learned potential found from those forms and 32 or more distortions. That search had two rounds, whose starts and forms are counted together, repeats included. The second had more and other distortions, and handed up to twice as many forms to r²SCAN. HSE06 relaxed the lowest of them and further starts, with the charge +3 or +2. Each charge's lowest state was then solved again, in every functional, with a free spin and a search for lower electronic states. A charge counts only if it stays at the defect. Its periodic images are removed by this study's own solution of Komsa and Pasquarello's model, with a Gaussian charge and a fitted dipole between layers of calculated permittivity, lined up at the far atoms. As a check, HSE06 relaxed each state again in a cell of twice the area, without that search. A layer's band edges are calculated apart, in the same functional on a k-mesh, and lined up by the potential at its inner atoms. They are the bulk material's, and lack a thin layer's confinement, though a monolayer's are those of the lone sheet. A crystal's have r²SCAN's shift from spin–orbit coupling, which nothing else has, and a glass's lie in the tails of its bands. No energy has vibrations or temperature.", "known_errors": "Against 10 measured levels of dangling bonds at Si and SiC under SiO₂, HSE06 was 0.58 eV off on average (28% of the gap). That failed our check, as it did no better between like cases than predicting no change. On Si its +1/0 levels were on average 0.31 eV too low (28%), and its 0/−1 levels 0.13 eV too high (12%). On SiC those of a C adatom over a second-layer C, which may not be the measured centre, were 2.01 eV too high (62%). Against 46 measured levels of main-group defects in bulk crystals, placed in the middle of such stacks' channels, HSE06 gave a value for 43, and was 0.13 eV off on average (7% of the gap). That missed our marks, but beat predicting no change between like cases. Against 24 measured levels of transition metals placed likewise, HSE06 was 0.18 eV off on average (13% of the gap). That passed our check. Against 9 measured levels in insulators, which are less surely assigned, HSE06 gave a value for 7, and was 0.54 eV off on average (8% of the insulator's calculated gap), mostly too low. That missed our marks, but beat predicting no change between like cases. Against 36 measured valence offsets at insulators, HSE06 was 0.73 eV off on average (36% of their size), mostly too low. That missed our marks, but beat predicting no change between like cases. HSE06's isotropic hyperfine couplings were a median of 22% from 9 measured ones. That missed our marks, but beat predicting no change between like cases. A 4×4 k-mesh moved r²SCAN's formation energies of seven defects by up to 0.03 eV (about 1%) in a stack on Si that is 12 Å wide, and a Si vacancy's by 0.18 eV (about 5%) in one of 11 Å. The search for forms had one round unless the method says two, and it can miss a lower one, above all in a glass. After one round, a harder search put some charge over 0.1 eV lower in r²SCAN in 18 of 70 random defects, by 0.55 eV on average (19% of those formation energies) and up to 1.3. After two, a third round did so in 8 of 50 others, by 0.47 eV on average (23% of those formation energies) and up to 1.0. A state with fewer than two unpaired electrons had our DFT code's light search for lower electronic states, and its standard one lowered none of 180 such states. In 139 defects, VASP's r²SCAN levels on the same structures differed by 0.02 eV on average (0.8% of the first layer's HSE06 gap).", "notes": ["In HSE06 these atoms have left their sites in the clean stack, by up to 2.0 Å: in charge +3, O88. The energies and levels of such a charge include that rearrangement.", "In HSE06's charge +3 the added atom has pushed one of the stack's own over 2 Å away. The place given is the added atom's, and the trap may lie several Å from it.", "A cell of twice the area moves HSE06's energy of charge +3 by +0.53 eV, so the values aren't converged to better than that.", "In a cell of twice the area, charge +3 relaxed to other bonds, which is part of its change there.", "None of the other charges that were tried gave HSE06 a deep level in that range. This cell can't show a shallow level."], "conventions": "Edges, levels and orbitals count from each functional's own valence edge of amorphous InGaZn₄O₇, where that layer comes nearest to the defect. A formation energy has the Fermi level there, and exchanges atoms with α-Ga. A solid element has its r²SCAN structure, a dense k-mesh, and no spin unless it's Cr, Mn, Fe, Co or Ni. A hybrid's energy for a metal is a doubtful zero, as the program often warned there of an unstable state, and its search lowered Co and Ni by 0.1 to 0.3 eV an atom. Atoms keep their numbers in the clean stack. The near atoms' places count from the defect's centre, with z across the layers. Each is at its periodic image nearest that, so a bond may cross the cell's edge. An IAO charge is an atom's charge in our DFT code's intrinsic atomic orbitals.", "band_edges_eV": {"HSE06": {"amorphous InGaZn₄O₇": {"valence": 0.0, "conduction": 2.47}, "amorphous Al₂O₃": {"valence": -0.29, "conduction": 5.15}}, "HISS": {"amorphous InGaZn₄O₇": {"valence": 0.0, "conduction": 3.4}, "amorphous Al₂O₃": {"valence": -0.39, "conduction": 6.12}}, "TASK": {"amorphous InGaZn₄O₇": {"valence": 0.0, "conduction": 2.25}, "amorphous Al₂O₃": {"valence": -0.47, "conduction": 5.65}}, "r²SCAN": {"amorphous InGaZn₄O₇": {"valence": 0.0, "conduction": 1.32}, "amorphous Al₂O₃": {"valence": -0.31, "conduction": 4.06}}}, "lowest held charges as the Fermi level rises through the gap of amorphous InGaZn₄O₇": {"HSE06": ["+3"], "HISS": ["+3"], "TASK": ["+3"], "r²SCAN": ["+3"]}, "charge_states": [{"charge": "+3", "formation_energy_eV": {"HSE06": -8.85, "HISS": -10.84, "r²SCAN": -6.14}, "in_HSE06": {"net_spin_moment_mu_B": 0, "atoms": [{"atom": "Ga274", "bonds_angstrom": {"O88": 1.856, "O112": 1.911, "O131": 1.928, "O98": 1.98, "O108": 2.035}, "iao_charge": 0.97}, {"atom": "Ga3", "bonds_angstrom": {"O102": 1.793, "O259": 1.803, "O77": 1.854, "O140": 1.898}, "bond_angles_degrees": [100.7, 102.5, 106.3, 107.5, 117.1, 120.0], "iao_charge": 0.99, "iao_charge_in_the_clean_stack": 0.97}, {"atom": "O88", "bonds_angstrom": {"Ga274": 1.856, "Zn41": 1.948, "Zn55": 2.024, "In18": 2.228}, "bond_angles_degrees": [96.0, 97.1, 99.5, 114.9, 121.4, 125.7], "iao_charge": -1.06, "iao_charge_in_the_clean_stack": -1.2}, {"atom": "Ga11", "bonds_angstrom": {"O85": 1.781, "O200": 1.824, "O108": 1.875, "O139": 1.927}, "bond_angles_degrees": [88.0, 107.8, 110.2, 112.8, 117.0, 117.3], "iao_charge": 1.01, "iao_charge_in_the_clean_stack": 1.01}, {"atom": "O90", "bonds_angstrom": {"Zn64": 1.969, "In14": 2.097, "In12": 2.133, "Zn55": 2.198}, "bond_angles_degrees": [86.5, 87.3, 94.0, 112.9, 120.4, 156.6], "iao_charge": -1.05, "iao_charge_in_the_clean_stack": -0.96}, {"atom": "O131", "bonds_angstrom": {"Ga274": 1.928, "Zn36": 1.988, "In13": 2.145, "In21": 2.168}, "bond_angles_degrees": [92.3, 93.9, 101.6, 110.7, 112.1, 144.3], "iao_charge": -0.92, "iao_charge_in_the_clean_stack": -0.94}, {"atom": "In12", "bonds_angstrom": {"O253": 2.019, "O90": 2.133, "O79": 2.139, "O105": 2.15, "O200": 2.158}, "iao_charge": 1.13, "iao_charge_in_the_clean_stack": 1.08}, {"atom": "O108", "bonds_angstrom": {"Ga11": 1.875, "Ga274": 2.035, "In18": 2.348, "In21": 2.366}, "bond_angles_degrees": [88.6, 90.0, 92.1, 92.9, 114.3, 156.8], "iao_charge": -0.8, "iao_charge_in_the_clean_stack": -0.92}], "new_bonds_angstrom": {"Ga11–O139": 1.93, "In12–O90": 2.13, "In13–O92": 2.28, "In15–O203": 2.27, "In18–O88": 2.23, "In20–O113": 2.4, "Zn23–O197": 2.2, "Zn39–O107": 2.22, "Zn54–O111": 2.14, "O88–Ga274": 1.86, "O98–Ga274": 1.98, "O108–Ga274": 2.03, "O112–Ga274": 1.91, "O131–Ga274": 1.93}, "broken_bonds_angstrom": {"Ga3–O88": 4.15, "Ga11–O90": 3.2, "Ga11–O131": 3.19, "In12–O108": 2.76, "In13–O112": 3.29, "In20–O139": 3.44, "Zn23–O111": 2.55, "Zn39–O89": 2.89, "Zn41–O98": 3.01, "Zn42–O92": 2.71, "Zn47–O108": 3.41, "Zn54–O85": 3.3, "Zn64–O88": 3.26, "Al149–O257": 2.54, "Al168–O222": 2.83}, "largest_move_of_a_host_atom_angstrom": {"within 5 Å": 2.0, "beyond": 0.89}, "included_correction_for_periodic_images_eV": 0.23, "near_atoms_angstrom": {"Ga274": [0.0, 0.0, 0.0], "O88": [1.54, 0.02, 1.04], "O112": [-1.29, 0.24, 1.39], "O131": [-0.9, -0.26, -1.68], "O98": [-0.29, -1.94, 0.3], "O108": [0.95, 1.47, -1.04], "O224": [1.9, -1.0, -1.9], "Zn46": [-1.14, -1.7, 2.07], "In13": [-2.06, -1.92, -0.98], "Zn64": [-0.86, 1.98, 2.07], "Zn42": [1.3, -2.68, -0.69], "In18": [2.98, 0.38, -0.62], "In21": [0.63, 0.35, -3.1], "Zn36": [-2.51, 0.9, -1.86], "Ga11": [-0.18, 2.85, -1.62], "Zn41": [1.99, -1.48, 2.2], "O90": [0.7, 3.01, 1.45], "Zn55": [2.16, 1.55, 2.2], "O85": [-1.94, 2.61, -1.44], "O140": [0.43, -1.98, 3.43], "O105": [3.41, 1.99, 0.69], "O139": [0.44, 2.51, -3.41], "In12": [2.2, 3.66, 0.08], "O200": [0.5, 4.43, -1.01], "Ga3": [0.03, -0.76, 4.83], "O259": [-1.72, -0.38, 4.68], "In14": [0.01, 4.55, 2.7], "O102": [1.21, 0.56, 5.12], "O79": [3.32, 3.99, -1.71], "O253": [3.23, 5.06, 1.12], "O77": [0.03, -1.85, 6.32]}}, "change of HSE06's formation energy in a cell of twice the area, eV": 0.53, "higher_forms_without_the_electronic_search": {"HSE06": [{"eV_higher": 0.07, "net_spin_moment_mu_B": 0, "new_bonds_angstrom": {"Ga11–O139": 1.93, "In12–O90": 2.11, "In13–O92": 2.32, "In15–O203": 2.31, "In18–O88": 2.23, "In20–O113": 2.39, "Zn23–O197": 2.04, "Zn39–O107": 2.22, "Zn46–O138": 2.0, "Zn54–O111": 2.11, "O88–Ga274": 1.86, "O98–Ga274": 1.98, "O108–Ga274": 2.12, "O112–Ga274": 1.82, "O131–Ga274": 1.94}, "broken_bonds_angstrom": {"Ga3–O88": 4.06, "Ga11–O90": 3.27, "Ga11–O131": 3.21, "In12–O108": 2.79, "In13–O112": 3.36, "In20–O139": 3.43, "Zn23–O111": 2.79, "Zn23–O138": 2.84, "Zn39–O89": 2.88, "Zn41–O98": 2.99, "Zn42–O92": 2.69, "Zn46–O112": 3.37, "Zn47–O108": 3.41, "Zn54–O85": 3.3, "Zn55–O208": 2.54, "Zn64–O88": 3.32, "Al149–O257": 2.51, "Al168–O222": 2.8}}], "r²SCAN": [{"eV_higher": 0.11, "net_spin_moment_mu_B": 0, "new_bonds_angstrom": {"Ga11–O139": 1.94, "In12–O90": 2.12, "In13–O92": 2.31, "In15–O203": 2.3, "In18–O88": 2.24, "In20–O113": 2.39, "Zn23–O197": 2.04, "Zn39–O107": 2.24, "Zn46–O138": 2.0, "Zn54–O111": 2.11, "O88–Ga274": 1.87, "O98–Ga274": 1.98, "O108–Ga274": 2.12, "O112–Ga274": 1.82, "O131–Ga274": 1.95}, "broken_bonds_angstrom": {"Ga3–O88": 4.01, "Ga11–O90": 3.25, "Ga11–O131": 3.21, "In12–O108": 2.78, "In13–O112": 3.36, "In20–O139": 3.45, "Zn23–O111": 2.75, "Zn23–O138": 2.77, "Zn33–O72": 2.6, "Zn39–O89": 2.84, "Zn41–O98": 2.99, "Zn42–O92": 2.7, "Zn46–O112": 3.33, "Zn47–O108": 3.42, "Zn54–O85": 3.23, "Zn55–O208": 2.58, "Zn64–O88": 3.3, "Al149–O257": 2.53, "Al168–O222": 2.83}}, {"eV_higher": 0.34, "net_spin_moment_mu_B": 0, "new_bonds_angstrom": {"In13–O92": 2.28, "In15–O203": 2.27, "In18–O88": 2.26, "In20–O113": 2.43, "Zn23–O197": 2.16, "Zn39–O107": 2.25, "Zn47–O139": 1.98, "Zn54–O111": 2.16, "O88–Ga274": 1.86, "O98–Ga274": 1.97, "O108–Ga274": 2.04, "O112–Ga274": 1.93, "O131–Ga274": 1.92}, "broken_bonds_angstrom": {"Ga3–O88": 4.09, "Ga11–O131": 3.42, "In12–O108": 2.89, "In13–O112": 3.3, "In20–O139": 3.28, "Zn33–O72": 2.72, "Zn39–O89": 2.93, "Zn41–O98": 3.0, "Zn42–O92": 2.7, "Zn47–O108": 3.36, "Zn54–O85": 3.05, "Zn55–O90": 2.68, "Zn64–O88": 3.27, "Al149–O257": 2.55, "Al168–O222": 2.84}}, {"eV_higher": 0.55, "net_spin_moment_mu_B": 0, "new_bonds_angstrom": {"Ga11–O139": 1.92, "In13–O92": 2.36, "In14–O81": 2.22, "In15–O203": 2.29, "In18–O88": 2.26, "In20–O113": 2.45, "Zn23–O197": 2.1, "Zn54–O111": 2.2, "O88–Ga274": 1.84, "O90–Ga274": 2.01, "O98–Ga274": 2.02, "O112–Ga274": 1.91, "O131–Ga274": 1.89}, "broken_bonds_angstrom": {"Ga3–O88": 4.27, "Ga11–O108": 2.57, "Ga11–O131": 2.89, "In13–O112": 3.28, "In14–O90": 3.89, "In20–O139": 3.33, "Zn23–O111": 2.52, "Zn41–O98": 2.8, "Zn54–O85": 2.83, "Zn55–O90": 2.93, "Zn64–O88": 3.56, "Al149–O257": 2.64, "Al168–O222": 2.87}}, {"eV_higher": 0.64, "net_spin_moment_mu_B": 0, "new_bonds_angstrom": {"In13–O92": 2.3, "In18–O88": 2.26, "In20–O113": 2.42, "Zn39–O107": 2.25, "Zn47–O139": 1.98, "O88–Ga274": 1.85, "O98–Ga274": 1.96, "O108–Ga274": 2.07, "O112–Ga274": 1.93, "O131–Ga274": 1.92}, "broken_bonds_angstrom": {"Ga3–O88": 4.08, "Ga11–O131": 3.39, "In12–O108": 2.93, "In13–O112": 3.29, "In20–O139": 3.28, "Zn32–O271": 2.45, "Zn33–O72": 2.65, "Zn39–O89": 2.92, "Zn41–O98": 2.96, "Zn42–O92": 2.69, "Zn47–O108": 3.36, "Zn54–O85": 2.4, "Zn64–O88": 3.26}}, {"eV_higher": 0.67, "net_spin_moment_mu_B": 0, "new_bonds_angstrom": {"In13–O92": 2.28, "In18–O88": 2.28, "In20–O113": 2.46, "Zn39–O107": 2.25, "Zn47–O139": 2.0, "Zn54–O111": 2.2, "O88–Ga274": 1.8, "O98–Ga274": 1.89, "O112–Ga274": 1.89, "O131–Ga274": 1.85}, "broken_bonds_angstrom": {"Ga3–O88": 4.15, "Ga11–O131": 3.19, "In13–O112": 3.33, "In20–O139": 3.04, "Zn33–O72": 2.73, "Zn39–O89": 2.9, "Zn41–O98": 2.93, "Zn42–O92": 2.6, "Zn47–O108": 2.79, "Zn54–O85": 3.1, "Zn64–O88": 3.29}}, {"eV_higher": 1.07, "net_spin_moment_mu_B": 0, "new_bonds_angstrom": {"In13–O92": 2.41, "In14–O81": 2.26, "In18–O88": 2.21, "Zn28–O91": 2.16, "O88–Ga274": 1.84, "O90–Ga274": 2.0, "O98–Ga274": 2.0, "O112–Ga274": 1.93, "O131–Ga274": 1.91}, "broken_bonds_angstrom": {"Ga3–O88": 4.27, "Ga11–O131": 2.83, "In13–O112": 3.2, "In14–O90": 3.35, "Zn28–O219": 2.83, "Zn41–O98": 2.78, "Zn55–O90": 2.57, "Zn64–O88": 3.66}}]}}], "charges_tried_and_not_held": {"HSE06": {"+2": "an electron lay in the stack's own empty states, wholly or in part"}, "r²SCAN": {"+2": "an electron lay in the stack's own empty states, wholly or in part", "0": "an electron lay in the stack's own empty states, wholly or in part"}}, "agreement_of_the_functionals": {"formation_energies_of_one_sign": "1 of 1"}, "run_times": ["r²SCAN relaxation in our DFT code, 13 runs (273 to 274 atoms): 41 to 693 s each on 16 vCPUs (AMD EPYC, AMD EPYC 9755, Intel Xeon, Intel Xeon 6975P-C).", "search of the defect's forms with the learned potential PET-MAD, 2 runs (274 atoms): 619 to 651 s each on 16 vCPUs (AMD EPYC).", "r²SCAN single point with a search for lower states in our DFT code, 2 runs (273 to 274 atoms): 156 to 427 s each on 16 vCPUs (AMD EPYC, Intel Xeon).", "r²SCAN rough single points on the proposed forms in our DFT code, 7 runs (274 atoms): 118 to 354 s each on 16 vCPUs (AMD EPYC, Intel Xeon, Intel Xeon 6975P-C).", "relaxations with a learned potential, and not DFT, 2 runs (274 atoms): 8 to 12 s each on one shared H100.", "r²SCAN relaxation in our DFT code, 3 runs (273 to 274 atoms): 12 to 17 s each on one H100.", "HSE06 relaxation in our DFT code (273 atoms): 400 s on 16 vCPUs (AMD EPYC).", "HSE06 single point with a search for lower states in our DFT code (273 atoms): 607 s on 32 vCPUs (AMD EPYC).", "HSE06 relaxation in our DFT code, 4 runs (274 to 547 atoms): 18 to 62 s each on one H100.", "HSE06 single point with a search for lower states in our DFT code (274 atoms): 38 s on one H100.", "HISS single point with a search for lower states in our DFT code (274 atoms): 75 s on one H100.", "HISS single point with a search for lower states in our DFT code (273 atoms): 625 s on 32 vCPUs (AMD EPYC).", "TASK single point with a search for lower states in our DFT code (274 atoms): 13 s on one H100.", "TASK single point with a search for lower states in our DFT code (273 atoms): 135 s on 16 vCPUs (AMD EPYC).", "HSE06 relaxation in our DFT code (546 atoms): 30 s on one H200."]}